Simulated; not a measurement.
{"formula": "Na2PtSe2", "space_group": "Cmc2_1", "property": "point defect", "of": {"defect": "Fe on Pt's site"}, "method": {"name": "r²SCAN supercell at one k-point, searched from several starting structures in PBEsol, corrected for its size, and set against HSE06's band edges", "program": "VASP 6.6.1, with our DFT code for the band edges and the permittivity, and pydefect 0.10.1 for the correction", "known_error": "Twenty-nine levels of Ti to Cu, nearly all in tetrahedral semiconductors, were 0.2 eV from measured ones on average, but both in gaps of over 3.5 eV were 0.8 too high; formation energies were 0.5 eV off for Schottky and Frenkel pairs, nearly all in halides, and a like calculation of neutral oxygen vacancies was 0.8 eV off."}, "notes": ["Charges from +2 to −2 were calculated, in a supercell of 50 atoms whose images lie 10.7 Å apart. There, at one mean-value k-point, away from Γ, VASP relaxed 25 defect structures with PBEsol, and then, with r²SCAN, the best at each charge that the defect held. A relaxation stops, often at its first step in the second functional, once it is predicted to gain under 4 meV more in the first or 8 meV in the second, and that gain is counted. One that runs out of steps may have up to 50 meV left. The size correction (after Kumagai and Oba) uses a static permittivity of 7.9 to 16.2 by axis.", "Where Fe has a partly filled d or f shell, its levels are less sure, since r²SCAN misplaces such a shell.", "An electron that might trap itself beside it wasn't sought. Only the nearest neighbours are listed, so longer bonds may be left out.", "The remaining notes are on the crystal's structure and ground state.", "The gap in r²SCAN is typically 20 to 30% too narrow, by our tests."], "caution": "Some of these results are doubtful; see the notes after them.", "structure": {"cell": {"a": 3.709, "b": 10.748, "c": 11.309}, "sites": [["Na", "4a", 0, 0.0618, 0], ["Na", "4a", 0, 0.3253, 0.2287], ["Pt", "4a", 0, 0.3632, 0.882], ["Se", "4a", 0, 0.0511, 0.2611], ["Se", "4a", 0, 0.2225, 0.503]], "relaxed_in": "r²SCAN", "starting_structure": "a calculated one from the Materials Project"}, "values": {"host_band_gap_eV": 1.83, "stable_charges": [1, 0], "transition_levels": [{"charges": "+1/0", "above_valence_band_eV": 0.49, "below_conduction_band_eV": 1.34}], "formation_energy_with_fermi_level_at_valence_band_top_eV": {"+1": 0.33, "0": 0.82}, "formation_energy_with_fermi_level_in_mid_gap_eV": 0.82, "growth_for_these_energies": {"favours_the_defect": "most", "chemical_potentials_from_elements_at_0_K_eV": {"Fe": -0.41, "Pt": -0.28}, "in_equilibrium_with": ["solid FePt from the Materials Project", "solid Na₃FeSe₃ from the Materials Project"]}, "unpaired_electrons": {"+1": 3, "0": 4}, "capture_of_a_carrier": {"charge_before": 1, "captures": "electron", "zero_phonon_line_eV": 1.34, "relaxation_energy_eV": 0.39, "mean_phonon_energy_meV": 22, "huang_rhys_factor": 17.4, "classical_barrier_to_nonradiative_capture_eV": 0.58, "emission_peak_if_radiative_eV": 0.95, "emission_width_at_300_K_eV": 0.34}}, "ground_state": {"method": "r²SCAN", "program": "our DFT code", "energy_above_hull_meV_per_atom": 0, "magnetic_order": "none"}, "notes_on_the_results": {"notes": ["Aligned by the mean electrostatic potential, HSE06's valence-band top lies 0.44 eV below r²SCAN's, and its conduction-band bottom 0.26 eV above r²SCAN's, whose gap is 1.13 eV with the supercell's settings. These values leave out spin–orbit coupling, which narrows the ground state's gap by 0.02 eV. Unless it is said below, a deep level stays put while those edges move, so its depth changes by that edge's shift.", "At a charge of 0, with four unpaired electrons and 91% of the atoms' spin on one Fe, it has 4 Se at 2.50 Å, where Pt had 4 Se at 2.48 Å. At a charge of +1, with three unpaired electrons and 94% of the atoms' spin on one Fe, it has 4 Se at 2.40 Å, where Pt had 4 Se at 2.48 Å.", "At a charge of +1 the defect can capture an electron from the conduction-band bottom, which frees 1.34 eV. The atoms then move, by 2.6 amu^½ Å in mass-weighted distance, and give 0.39 eV to phonons, so the emission peaks at 0.95 eV. Of that relaxation, 0.11 eV is the correction for the cell's size, mostly for the ions' polarisation beyond it. The motion and its forces are only those within the cell. By the forces that set off that motion, the phonons' mean energy is 22 meV, and so the Huang–Rhys factor is 17. That makes the band 0.22 eV wide at half its height in the cold, and 0.34 eV at 300 K. The two states' parabolas cross 0.58 eV up, which is the classical barrier to capture without light. Any error in HSE06's gap passes into these energies. Stiff modes rule the phonons' mean energy, so the Huang–Rhys factor is a lower bound. This isn't the light of a transition within Fe's own d or f shells, which wasn't calculated. In our tests in GaN, this method's emission peaks were 0.15 to 0.9 eV too low.", "With the Fermi level at the valence-band top, the formation energy is 2.03 eV at a charge of +2 and 6.14 eV at −2. By these runs those charges are never stable, and in a larger cell the defect may not keep them.", "The remaining notes are on the crystal's structure and ground state.", "An estimate puts this formula's other structure higher. It rests on a stored DFT result in our DFT code's r²SCAN+rVV10, shifted by a fit to the scale of our DFT code's r²SCAN. Only the shift depends on a structure that a learned potential relaxed."]}, "run_times": {"this_property": ["Our DFT code, r²SCAN single point (10 atoms, 48 k-points): 9 s on 4 vCPUs (AMD EPYC).", "Our DFT code, HSE06 single point with band energies (10 atoms, 96 k-points, bands at 4 k-points): 2.0 min on 16 vCPUs (AMD EPYC).", "Our DFT code, r²SCAN single point with band energies (10 atoms, 96 k-points, bands at 4 k-points): 14 s on 4 vCPUs (AMD EPYC).", "Our DFT code, r²SCAN DFPT Γ-point phonons, permittivity and Born charges with their ground state (10 atoms, 80 k-points, further k-points of its own for the field's response): 51 s on 16 vCPUs (AMD EPYC).", "pydefect, finite-size charge corrections, 26 runs: 2 to 3 s each on 4 vCPUs (Intel Xeon), summing to 54 s.", "Its runs, timed or not, include those on the perfect crystal, and any on an element, but not those behind its hull of competing phases."]}}